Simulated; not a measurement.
{"formula": "HgAs2", "space_group": "P-3m1", "property": "Seebeck coefficient against doping and temperature", "of": {"carriers": "holes"}, "method": {"name": "Boltzmann equation at a constant relaxation time, on r²SCAN's bands with spin–orbit coupling and without rVV10", "program": "The DFT code and BoltzTraP2 26.3.1", "known_error": "In our tests on 18 doped crystals with gaps under 1 eV in r²SCAN, it missed 76 measured coefficients by 24 μV/K in the median, and nine in ten by under 100."}, "notes": ["BoltzTraP2 interpolated the bands from 446 k-points that symmetry leaves distinct, and misses further points near the edges by about 1 meV.", "The undoped values hang on the gap, and the coefficient above all on the assumption that electrons and holes have the same relaxation time.", "Each mass is that of one parabolic band with as many holes and the same conductivity or Seebeck coefficient. Those are of the holes alone, and count the undoped crystal's own among them.", "While one sign of carrier conducts, the coefficient depends on how the relaxation time changes with energy, and not on its length. The second set of values has scattering in proportion to the density of states, which in doped crystals missed measurements by more, nearly always falling short, and sometimes had the wrong sign.", "The highest power factor is sought among the dopings of 10¹⁷ to 10²¹ per cm³ that give the coefficient the carriers' own sign, and leave the Fermi level within 0.5 eV of the gap.", "Doping only moves the Fermi level in the static crystal's bands, which is crude at 10²¹ per cm³. Phonon drag and polarons are left out, and whether the crystal can be so doped or so heated isn't calculated.", "The remaining notes are on the crystal's structure and ground state.", "With spin–orbit coupling a gap in r²SCAN+rVV10 is usually too narrow, so it needn't be nearer the real one than the gap without."], "caution": "Some of these results are doubtful; see the notes after them.", "structure": {"cell": {"a": 3.551, "c": 7.384}, "sites": [["Hg", "1a", 0, 0, 0], ["As", "2d", "1/3", "2/3", 0.4067]], "relaxed_in": "r²SCAN+rVV10", "starting_structure": "a calculated one from the Alexandria database"}, "values": {"net_doping_per_cm3": [1e+18, 1e+19, 1e+20, 1e+21], "seebeck_coefficient_microvolt_per_K": {"300 K": [248, 257, 95, 19], "600 K": [-51, 91, 155, 39], "900 K": [-74, -35, 148, 59]}, "seebeck_coefficient_with_scattering_by_density_of_states_microvolt_per_K": {"300 K": [170, 203, 67, 9], "600 K": [-51, 57, 118, 19], "900 K": [-35, -8, 115, 29]}, "seebeck_coefficient_by_axis_microvolt_per_K": {"a": {"300 K": [-274, 254, 121, 30], "600 K": [-307, -249, 164, 58], "900 K": [-271, -261, 8, 86]}, "c": {"300 K": [385, 257, 93, 17], "600 K": [180, 238, 154, 34], "900 K": [119, 146, 178, 51]}}, "conductivity_over_relaxation_time_1e18_per_ohm_m_s": {"300 K": [0.17, 1.1, 9.7, 68], "600 K": [1.9, 2.0, 9.2, 67], "900 K": [5.9, 5.8, 9.8, 65]}, "conductivity_over_relaxation_time_by_axis_1e18_per_ohm_m_s": {"a": {"300 K": [0.052, 0.13, 1.4, 21], "600 K": [1.3, 0.91, 1.6, 21], "900 K": [4.4, 3.9, 2.6, 21]}, "c": {"300 K": [0.4, 3.1, 26, 160], "600 K": [2.9, 4.2, 24, 160], "900 K": [8.9, 9.7, 24, 150]}}, "undoped_seebeck_coefficient_microvolt_per_K": {"300 K": -54, "600 K": -68, "900 K": -78}, "undoped_seebeck_coefficient_with_scattering_by_density_of_states_microvolt_per_K": {"300 K": -106, "600 K": -63, "900 K": -38}, "undoped_seebeck_coefficient_by_axis_microvolt_per_K": {"a": {"300 K": -427, "600 K": -309, "900 K": -272}, "c": {"300 K": 286, "600 K": 168, "900 K": 116}}, "undoped_conductivity_over_relaxation_time_1e18_per_ohm_m_s": {"300 K": 0.13, "600 K": 1.9, "900 K": 5.9}, "undoped_conductivity_over_relaxation_time_by_axis_1e18_per_ohm_m_s": {"a": {"300 K": 0.092, "600 K": 1.4, "900 K": 4.4}, "c": {"300 K": 0.2, "600 K": 2.9, "900 K": 8.9}}, "undoped_carriers_of_each_sign_per_cm3": {"300 K": 5e+17, "600 K": 8e+18, "900 K": 2.7e+19}, "fermi_level_below_the_valence_band_top_eV": {"300 K": [-0.07, -0.01, 0.09, 0.44], "600 K": [-0.09, -0.06, 0.07, 0.43], "900 K": [-0.09, -0.07, 0.04, 0.43]}, "conductivity_mass_in_electron_masses": {"300 K": [0.25, 0.26, 0.29, 0.42], "600 K": [0.29, 0.29, 0.31, 0.42], "900 K": [0.32, 0.32, 0.33, 0.43]}, "seebeck_mass_in_electron_masses": {"300 K": [0.73, 0.74, 0.73, 0.64], "600 K": [0.73, 0.73, 0.72, 0.65], "900 K": [0.71, 0.71, 0.71, 0.66]}, "highest_power_factor_over_relaxation_time_1e10_W_per_m_K2_s": {"300 K": 9.9, "600 K": 23, "900 K": 34}, "doping_at_that_power_factor_per_cm3": {"300 K": 4e+19, "600 K": 1e+20, "900 K": 3e+20}, "seebeck_coefficient_at_that_power_factor_microvolt_per_K": {"300 K": 149, "600 K": 138, "900 K": 122}, "gap_of_these_bands_eV": 0.17}, "ground_state": {"method": "r²SCAN+rVV10", "program": "dft", "energy_above_hull_meV_per_atom": 38, "magnetic_order": "none"}, "notes_on_the_results": {"notes": ["The undoped crystal's own electrons and holes change the coefficient by 10 μV/K or more up to 10¹⁸ per cm³ at 300 K, up to 10¹⁹ at 600 K and up to 10²⁰ at 900 K, and the second set's often at heavier doping and lower temperature too. Those values, of which some even have their sign reversed, hang on the gap, and on giving electrons and holes the same relaxation time. r²SCAN usually makes a gap too narrow. HSE06 gives these bands a gap of 0.26 eV.", "The bands have a gap of 0.17 eV, against a gap of 0.28 eV without spin–orbit coupling.", "Within 0.3 eV of their top, the valence bands have maxima at Γ (one valley).", "The values without an axis are for grains of all orientations side by side. It can conduct under 5% as well in the plane of a and b as it does at best, so the coefficient there is of little use, and a few carriers of the other sign can set it.", "The remaining notes are on the crystal's structure and ground state.", "In r²SCAN+rVV10, a gap as narrow as this crystal's is often half the real one, or less."]}, "run_times": {"this_property": ["r²SCAN single point, 2 runs (3 atoms): 4 s (540 k-points) and 6 s (144 k-points) on 4 vCPUs.", "r²SCAN single point with band energies, 2 runs (3 atoms, 375 k-points): 6 s (bands at 37 k-points) and 8 s (bands at 208 k-points) on 4 vCPUs (Intel Xeon 6975P-C).", "r²SCAN+SOC single point with band energies, 3 runs (3 atoms, 243 k-points): from 7 s (bands at 60 k-points) to 10 s (bands at 128 k-points) on 4 vCPUs (AMD EPYC), summing to 25 s.", "r²SCAN+SOC single point with band energies (3 atoms, 243 k-points, bands at 185 k-points): 11 s on 16 vCPUs (AMD EPYC).", "BoltzTraP2, band interpolation and Boltzmann transport (3 atoms, 5 bands, 446 irreducible k-points): 53 s on 4 vCPUs (AMD EPYC).", "BoltzTraP2, band interpolation and search for valleys (3 atoms, 5 bands, 446 irreducible k-points): 42 s on 4 vCPUs (AMD EPYC).", "Together these used 13 vCPU-minutes."]}}